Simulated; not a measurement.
{"title": "Co-reactant's ligand exchange, on α-cristobalite SiO₂(101) with 4.9 single silanols per nm²: first Ti(NEtMe)₄ binds at O–H and loses NEtMe as HNEtMe; and in this step H₂O replaces the grafted group's NEtMe with OH, releasing HNEtMe", "sort": "co-reactant's ligand exchange", "process": "Steps of this sort occur in a co-reactant's half-cycle of atomic layer deposition. These molecules and this surface are one of many combinations that were calculated for comparison, and need not be a working process.", "equation": "O–Ti(NEtMe)₃* + H₂O → O–Ti(NEtMe)₂(OH)* + HNEtMe", "notation": "A star marks what is bound to the surface. The atoms before a grafted atom count the surface's hydrogens that its ligands have taken, and it may be bonded to more. NEtMe is ethylmethylamido.", "surface": "α-cristobalite SiO₂(101) with 4.9 single silanols per nm², carrying the product of O–H* + Ti(NEtMe)₄ → O–Ti(NEtMe)₃* + HNEtMe. Its Ti atom is bonded to one O of the face's own", "molecules": ["Ti(NEtMe)₄, tetrakis(ethylmethylamido)titanium", "H₂O, water", "HNEtMe, ethylmethylamine"], "series": [{"series": "on several surfaces: first Ti(NEtMe)₄ binds at X–H and loses NEtMe as HNEtMe; and in this step H₂O replaces the grafted group's NEtMe with OH, releasing HNEtMe", "what_changes": "the surface", "here": "α-cristobalite SiO₂(101) with 4.9 single silanols per nm²"}, {"series": "on α-cristobalite SiO₂(101) with 4.9 single silanols per nm²: first M(NEtMe)₄ binds at O–H and loses NEtMe as HNEtMe; and in this step H₂O replaces the grafted group's NEtMe with OH, releasing HNEtMe", "what_changes": "the central atom M", "here": "Ti"}, {"series": "on α-cristobalite SiO₂(101) with 4.9 single silanols per nm²: first TiL₄ binds at O–H and loses L as HL; and in this step H₂O replaces the grafted group's L with OH, releasing HL", "what_changes": "the ligand L", "here": "NEtMe"}, {"series": "on α-cristobalite SiO₂(101) with 4.9 single silanols per nm²: first Ti(NEtMe)₄ binds at O–H and loses NEtMe as HNEtMe; and in this step HY replaces the grafted group's NEtMe with Y, releasing HNEtMe", "what_changes": "the molecule HY", "here": "H₂O"}, {"series": "on α-cristobalite SiO₂(101) with 4.9 single silanols per nm²: first Ti(NEtMe)₄ binds at O–H and loses NEtMe as HNEtMe; and in this step H₂O replaces the grafted group's NEtMe with OH, releasing HNEtMe, with or without a helper, whose own adsorption counts in energies from the gas", "what_changes": "the helping molecule", "here": "none"}], "method": {"slab": "The slab was cut from the bulk crystal, with two sheets of tetrahedra. Its lowest layers are held at the bulk's places, and their cut bonds are capped with H. Its top was annealed with the learned potential PET-MAD-S 1.6, and r²SCAN+rVV10 then chose among several forms. The cell has r²SCAN+rVV10's own lattice constants. For this record DFT relaxed all but the 40 held atoms of the slab's 148 (TiSi₃₂C₉H₃₉N₃O₆₄), in a periodic cell of 12.86 by 12.86 Å at 99° (1.63 nm²) that is 27.5 Å high. Any DFT that went into making the slab beforehand, as for its lattice constants, was done in our DFT code, another plane-wave PAW code.", "dft": "Plane-wave PAW DFT in VASP 6.6.1, with a cutoff of 500 eV, the Γ point alone, Gaussian smearing of 0.01 eV and a dipole correction. Each gas is one molecule in a box, at the same cutoff. The PAW datasets are VASP's C_GW_new, H_GW, N_GW_new, O_GW_new, Si and Ti_sv_GW, whose projectors are applied in real space on slabs. Structures were converged on r²SCAN+rVV10's own forces, to 0.03 eV/Å unless a doubt says otherwise, by our optimiser, in which a learned potential only chooses the next point, or for some of this step's minima by a preconditioned L-BFGS on DFT's forces alone. Each energy is then a single point from a fresh start, with its total moment held at a whole number. Where a closed shell on a slab had orbitals that polarise easily, or a narrow gap, a start with opposed moments was tried too, and a triplet if that won, if the gap was narrow or, in r²SCAN+rVV10, if one atom had filled and empty levels close together. A molecule with a small gap was tried at other total moments. Other methods began from r²SCAN+rVV10's moments, and on a slab kept an open shell's total. The lowest state is given, and that search can miss a lower one. The values in HSE06-D3(BJ), rev-vdW-DF2 and RPBE are such single points on r²SCAN+rVV10's structures, and not those methods' own minima or saddles. RPBE has no dispersion term, so can put a state that dispersion binds, as it does a large adsorbed molecule, far too high. Short launches in RPBE start each run, seed its spins, and print the charges of r²SCAN+rVV10's orbitals, which they then hold still. Their energies and forces, of which VASP can warn, aren't used.", "search": "Paths were searched with the potential PET-MAD (PET-MAD-S 1.6, learned from r²SCAN without spin), with D3(BJ) added. From 8 choices of reacting atoms it relaxed 257 poses with the bonds half made, tried to climb from 33 of them to saddles, and drove the bonds from 20 other starts, and found 47 paths, repeats included. The choices were of these sorts: at the grafted Ti, with the molecule's hydrogen going straight to the NEtMe; at the grafted Ti, with the molecule's proton passed on by an OH bonded to one Si. A second learned potential made 159 further searches for saddles and relaxed 200 poses of the adsorbed gas. 4 of the lowest paths were then tried in DFT. A path, or another reaction altogether, may exist.", "zero_point_terms": "They are harmonic, from the vibrations of 19 atoms at and around the reacting bonds, with all the others held. Each is for r²SCAN+rVV10's own states, and needn't suit a method whose value is between others. DFT's are from central differences of 0.03 Å, which soften the turning of an X–H, so that a free H₂'s or HF's reads up to about 200i cm⁻¹. "}, "known_errors": ["This sort of step missed our check against measurements. Against 4 measured apparent activation energies, of silanes with silica's OH and of water with Al–CH₃, with zero-point terms added, r²SCAN+rVV10 was off by 0.27 eV on average (31% of their mean size), and too low in 2. On the same structures the error was 0.26 eV (30%) in HSE06-D3(BJ), 0.28 eV (33%) in rev-vdW-DF2, 0.48 eV (56%) in RPBE. Of 5 differences over 0.3 eV between those cases, r²SCAN+rVV10 had the right sign in 3, and was off by 0.45 eV (55%) on average. One reference was measured in supercritical CO₂, and one is our slope through two measured rates. No barrier of a metal precursor, or on a nitride, was checked. As a rough test of energies, one molecule's ligand exchanges in r²SCAN+rVV10 released this share of a whole cycle's measured heat, which includes the film's condensation: 72% for Al₂O₃. These checks, and any counts of repeated searches, are from calculations in our DFT code, another code. On our DFT code's structures for 81 cases, VASP's barriers and energies differed from that code's by a mean 0.016 eV in r²SCAN+rVV10 (1.4% of their mean size), by 0.009 eV or less in HSE06-D3(BJ) and RPBE (under 1%), and by 0.031 eV in rev-vdW-DF2 (3%). In the 38 quickest of 64 cases that were repeated whole, r²SCAN+rVV10's values differed by a median 0.013 eV (1%). But three of those searches ended with another path or site, and had values up to fourfold, or 1.5 eV, apart.", "In 97 random steps of this kind, searched with one potential, a second search with twice the tries found a path more than 0.1 eV lower, or one with no barrier, in 16, where barriers averaged 0.9 eV. Three slower ones hadn't ended, and neither search can find a mechanism that wasn't among its routes.", "In our DFT code, a finer k-mesh moved barriers and reaction energies by under 0.01 eV on average (under 1%), and by 0.17 eV at most.", "Energies are electronic ones, extrapolated to no smearing, with no zero-point, thermal or entropy terms and no spin–orbit coupling. They hold for this slab and coverage, and the slab's size wasn't varied for this case."], "doubts": ["Some of these results are doubtful; see the notes after them."], "reacting_bonds": {"where_the_product's_search_began": "at the grafted Ti, with the molecule's hydrogen going straight to the NEtMe", "bonds_to_form": ["H150–N139", "Ti112–O149"], "bonds_to_break": ["O149–H150"], "bonds_free_to_break_or_stay": ["Ti112–N139"]}, "outcome": "No path for this step was found, so the barrier is unknown. One search ended thus: “The search hadn't ended after 515 DFT calculations.” The product is the lowest that a separate search with the potential found, relaxed by DFT.", "values": [{"quantity": "barrier", "definition": "No path was found.", "eV": null}, {"quantity": "adsorption energy", "definition": "The energy of the adsorbed complex less that of the reactants apart. It's negative where the gas binds, before it reacts. Only places near the reacting sites were searched.", "eV": {"r²SCAN+rVV10": -0.8, "HSE06-D3(BJ)": -0.77, "rev-vdW-DF2": -0.74, "RPBE": -0.38}, "agreement": "The slab's 3 methods with dispersion agree on the sign, and span 0.06 eV, or 8% of r²SCAN+rVV10's value. RPBE, without dispersion, has the same sign as r²SCAN+rVV10.", "zero_point_term_to_add_eV": {"r²SCAN+rVV10": 0.11}}, {"quantity": "reaction energy", "definition": "The energy of the products apart less that of the reactants apart. It's negative where the step releases energy.", "eV": {"r²SCAN+rVV10": -0.44, "HSE06-D3(BJ)": -0.41, "rev-vdW-DF2": -0.4, "RPBE": -1.01}, "agreement": "The slab's 3 methods with dispersion agree on the sign, and span 0.04 eV, or 9% of r²SCAN+rVV10's value. RPBE, without dispersion, has the same sign as r²SCAN+rVV10.", "zero_point_term_to_add_eV": {"r²SCAN+rVV10": 0.06}}], "notes": ["HSE06-D3(BJ)'s exact exchange is on VASP's coarser grid (PRECFOCK = Fast). "], "states": {"about": "All of these are r²SCAN+rVV10's, unless a key names another method. An atom's number is its place in the cell, and a bonded neighbour is any atom within about 1.3 times the sum of the covalent radii, which at a saddle can be a mere contact. Energies count from the surface before the step, with any arriving gas far away. Stiff vibrations are the harmonic ones above 1300 cm⁻¹, of the atoms around the reacting bonds alone. A slab's gap and edges are those of the whole thin slab at its k-points, surface states and underside included, so they aren't the material's own. Where a molecule has no bound empty level, its LUMO is a state of its box. The dipole is the whole cell's, and is positive where its positive end is on top. Bader's charges are from VASP's smooth valence density, in basins that critic2 found, and in tests lay up to 0.23 e from those of our DFT code (about 6% of Si's, and 10% of H's). ", "in_order": [{"state": "the surface before the step", "is": "a minimum", "lengths_Å": {"Ti112–N139": 1.94}, "bonded_neighbours_Å": {"Ti112": "O98 1.87, N127 1.88, N115 1.88, N139 1.94", "N139": "C140 1.46, C138 1.47, Ti112 1.94"}, "bader_charges_e": {"Ti112": 2.08, "N139": -1.27}, "gap_eV": {"r²SCAN+rVV10": 3.58, "HSE06-D3(BJ)": 4.7}, "band_edges_from_the_vacuum_eV": {"r²SCAN+rVV10": {"highest_filled": -5.33, "lowest_empty": -1.75}, "HSE06-D3(BJ)": {"highest_filled": -5.97, "lowest_empty": -1.27}}, "dipole_e_Å": 0.5}, {"state": "the arriving gas", "is": "a molecule of H₂O", "lengths_Å": {"O149–H150": 0.96}, "stiff_vibrations_per_cm": [1629, 3778, 3882], "bonded_neighbours_Å": {"O149": "H150 0.96, H151 0.96", "H150": "O149 0.96"}, "bader_charges_e": {"O149": -1.25, "H150": 0.62}, "homo_lumo_gap_eV": {"r²SCAN+rVV10": 7.19, "HSE06-D3(BJ)": 7.95}}, {"state": "the adsorbed complex", "is": "a minimum off the path, the lowest that was found with the gas whole, which may lie at another site", "energy_eV": -0.8, "lengths_Å": {"O149–H150": 0.99, "H150–O105": 1.67, "O149–H103": 1.76}, "bonded_neighbours_Å": {"H103": "O100 0.98", "O105": "H109 1.01, Si82 1.62", "O149": "H151 0.96, H150 0.99", "H150": "O149 0.99"}, "bader_charges_e": {"H103": 0.71, "O105": -1.5, "O149": -1.34, "H150": 0.7, "sum over the atoms from the gas": 0.01}, "gap_eV": {"r²SCAN+rVV10": 3.54, "HSE06-D3(BJ)": 4.66}, "dipole_e_Å": 0.77}, {"state": "the surface after the step", "is": "a minimum", "lengths_Å": {"Ti112–O149": 1.87}, "stiff_vibrations_per_cm": [3723], "bonded_neighbours_Å": {"Ti112": "O98 1.84, O149 1.87, N127 1.88, N115 1.88", "O149": "H151 0.97, Ti112 1.87"}, "bader_charges_e": {"Ti112": 2.13, "O149": -1.27}, "gap_eV": {"r²SCAN+rVV10": 3.32, "HSE06-D3(BJ)": 4.46}, "band_edges_from_the_vacuum_eV": {"r²SCAN+rVV10": {"highest_filled": -5.48, "lowest_empty": -2.16}, "HSE06-D3(BJ)": {"highest_filled": -6.11, "lowest_empty": -1.65}}, "dipole_e_Å": 0.39}, {"state": "the leaving gas", "is": "a molecule of C₃H₉N", "lengths_Å": {"H150–N139": 1.02}, "bonded_neighbours_Å": {"N139": "H150 1.02, C140 1.45, C138 1.46", "H150": "N139 1.02"}, "bader_charges_e": {"N139": -1.13, "H150": 0.38}, "homo_lumo_gap_eV": {"r²SCAN+rVV10": 5.1, "HSE06-D3(BJ)": 5.57}}]}, "structures": {"about": "Positions in Å of the reacting groups and the atoms that hold them, with the vacuum along +z. The slab is periodic in its plane, so two bonded atoms may be printed a cell apart. The minima and saddles are r²SCAN+rVV10's.", "the surface before the step": "O98 1.39 11.33 13.79; Ti112 1.41 11.39 15.66; N115 2.49 10.03 16.40; N127 -0.32 10.95 16.25; C137 3.82 14.63 15.65; C138 3.30 13.39 16.36; N139 1.84 13.18 16.26; C140 1.08 14.01 17.18; H141 4.89 14.75 15.84; H142 3.68 14.56 14.57; H143 3.31 15.54 15.99; H144 3.58 13.42 17.42; H145 3.81 12.52 15.93; H146 0.02 13.79 17.10; H147 1.39 13.84 18.22; H148 1.22 15.08 16.97", "the surface after the step": "O98 1.36 11.22 13.76; Ti112 1.73 11.42 15.55; N115 2.88 10.05 16.14; N127 0.09 11.20 16.42; O149 2.42 13.15 15.77; H151 3.35 13.23 15.49"}, "notes_on_the_results": {"doubts": ["One of the potential's lowest adsorbed complexes reacted as DFT relaxed it, by this step or another, so there may be a way with no barrier, or a deeper well before the saddle."]}, "run_times": ["search for the lowest product with the learned potential PET-MAD and D3(BJ), 2 runs (151 to 161 atoms): 688 to 758 s each on 16 vCPUs (AMD EPYC, Intel Xeon).", "first guesses at the step's saddles with the learned potential PET-MAD and D3(BJ), 2 runs (151 to 161 atoms): 968 to 1,015 s each on 16 vCPUs (AMD EPYC).", "relaxations with a learned potential, and not DFT, 3 runs (138 to 151 atoms): 19 to 87 s each on one shared H100.", "checks of the proposed structures with the learned potential PET-MAD and D3(BJ), 3 runs (151 to 161 atoms): 137 to 1,079 s each on 8 vCPUs (AMD EPYC, Intel Xeon).", "r²SCAN+rVV10 relaxation in VASP, with the learned potential PET-MAD choosing the steps (112 atoms): 765 s on 16 vCPUs (AMD EPYC).", "r²SCAN+rVV10 single point in VASP, after a rough start in RPBE, 15 runs (112 to 151 atoms): 283 to 1,691 s each on 32 vCPUs (AMD EPYC, Intel Xeon).", "r²SCAN+rVV10 relaxation of a molecule in VASP, with the learned potential PET-MAD choosing the steps, 4 runs (3 to 49 atoms): 92 to 926 s each on 8 vCPUs (AMD EPYC, Intel Xeon).", "r²SCAN+rVV10 single point of a molecule in VASP, after a rough start in RPBE, 4 runs (3 to 49 atoms): 86 to 2,014 s each on 8 vCPUs (AMD EPYC, Intel Xeon).", "r²SCAN+rVV10 relaxation in VASP, with the learned potential PET-MAD choosing the steps, 13 runs (138 to 151 atoms): 519 to 2,261 s each on 32 vCPUs (AMD EPYC, Intel Xeon).", "search for the step's paths with the learned potential PET-MAD and D3(BJ) (151 atoms): 5,955 s on 16 vCPUs (Intel Xeon).", "searches for saddles and their ends with a learned potential, and not DFT, 3 runs (151 atoms): 14 to 201 s each on one shared H100.", "turning groups about their bonds, with no energies: 4 s on 4 vCPUs (Intel Xeon).", "r²SCAN+rVV10 search for saddles and their ends in VASP, with the learned potential PET-MAD choosing the steps (151 atoms): 86,553 s on 32 vCPUs (AMD EPYC).", "r²SCAN+rVV10 relaxation in VASP, by a preconditioned L-BFGS (151 atoms): 1,971 s on 32 vCPUs (AMD EPYC).", "rev-vdW-DF2 single point of a molecule in VASP, after a rough start in RPBE, 2 runs (3 to 13 atoms): 31 to 63 s each on 8 vCPUs (AMD EPYC, Intel Xeon).", "RPBE single point of a molecule in VASP, after a rough start in RPBE, 2 runs (3 to 13 atoms): 17 to 50 s each on 8 vCPUs (AMD EPYC).", "HSE06-D3(BJ) single point of a molecule in VASP, after a rough start in RPBE, 2 runs (3 to 13 atoms): 25 to 48 s each on 8 vCPUs (AMD EPYC, Intel Xeon).", "rev-vdW-DF2 single point in VASP, after a rough start in RPBE, 3 runs (138 to 151 atoms): 651 to 1,780 s each on 16 vCPUs (AMD EPYC, Intel Xeon).", "RPBE single point in VASP, after a rough start in RPBE, 3 runs (138 to 151 atoms): 493 to 1,287 s each on 16 vCPUs (AMD EPYC, Intel Xeon).", "HSE06-D3(BJ) single point in VASP, after a rough start in RPBE, 3 runs (138 to 151 atoms): 2,077 to 9,038 s each on 32 vCPUs (AMD EPYC, Intel Xeon).", "r²SCAN+rVV10 force constants by finite differences in VASP, 3 runs (138 to 151 atoms): 9,285 to 22,251 s each on 32 vCPUs (AMD EPYC, Intel Xeon).", "r²SCAN+rVV10 force constants by finite differences in VASP, 2 runs (3 to 13 atoms): 363 to 3,826 s each on 8 vCPUs (AMD EPYC)."]}